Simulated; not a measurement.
{"formula": "CrN", "space_group": "Pmmn", "property": "the optical frequencies, with the atoms that move in each", "method": {"name": "lattice dynamics at Γ, starting from the crystal as relaxed in PBEsol", "program": "our DFT code", "run_in": "PBEsol", "as_run": ["Our DFT code calculated the vibrations at Γ by perturbation theory in PBEsol, for the relaxed crystal, in its magnetic order."], "in_general": "The harmonic frequencies at the zone centre of the primitive cell are calculated in the ground state's own method and magnetic order, for a metal or an insulator. They leave out the longitudinal shift, anharmonicity and the rest of the zone, so they can't show that a crystal is stable. Against 15 or more crystals' measurements, r²SCAN's and HSE06's highest frequency was typically 2 or 3% off, more if soft. Our DFT code gives the force constants, or VASP the forces on displaced atoms, from which our own scripts take them. The scripts impose the crystal's symmetry and the acoustic sum rule, and find the modes."}, "notes": ["Our DFT code calculated the vibrations at Γ by perturbation theory in PBEsol, for the relaxed crystal, in its magnetic order."], "structure": {"origin_choice": 2, "cell": {"a": 2.965, "b": 4.014, "c": 2.811}, "sites": [["Cr", "2a", 0.25, 0.25, 0.1986], ["N", "2b", 0.25, 0.75, 0.289]], "relaxed_in": "PBEsol", "starting_structure": "a measured one from the Crystallography Open Database"}, "values": {"lowest_optical_vibration_at_Γ_in_cm⁻¹": 211, "highest_vibration_at_Γ_without_the_longitudinal_shift_in_cm⁻¹": 551}, "notes_on_the_results": {"notes": ["Optical vibrations at Γ in cm⁻¹, each with the element that has the largest share of its kinetic energy: 211 (79% N), 221 (100% Cr), 222 (96% Cr), 222 (93% Cr), 369 (79% N), 378 (100% N), 463 (79% N), 477 (93% N), 551 (96% N).", "Each element's frequency in cm⁻¹, if one of its atoms moved in every primitive cell, all in step, with the other atoms held, as a root mean square over sites and directions: Cr 206 and N 400. That leaves out the forces between an atom and its own copies, the nearest 2.8 Å away, so an atom that moved alone could be far faster. The root mean square of all the frequencies at Γ, with the three acoustic ones as zero, is 318 cm⁻¹."]}, "run_times": {"this_calculation": ["Our DFT code, PBEsol DFPT Γ-point phonons with their ground state (8 atoms, 1,296 k-points, spin-polarised): 3.3 min on 16 vCPUs (Intel Xeon)."]}}